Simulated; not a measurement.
{"formula": "Cs2KP", "space_group": "P6_3/mmc", "property": "band gap", "method": {"name": "HSE06, without phonons or spin–orbit coupling, but for the values that name the coupling", "program": "dft", "known_error": "In our tests on 27 semiconductors to which it gave under 1 eV, HSE06 missed the measured gap by 0.2 eV on average."}, "structure": {"cell": {"a": 5.756, "c": 11.297}, "sites": [["Cs", "4f", "1/3", "2/3", 0.5846], ["K", "2b", 0, 0, 0.25], ["P", "2c", "1/3", "2/3", 0.25]], "relaxed_in": "r²SCAN+rVV10", "starting_structure": "a calculated one from the Alexandria database"}, "values": {"band_gap_eV": 0.8, "gap_type": "indirect", "valence_top_at": "M", "conduction_bottom_at": "Γ", "least_direct_gap_eV": 1.02, "least_direct_gap_at": "Γ", "band_gap_with_spin_orbit_eV": 0.81}, "ground_state": {"method": "r²SCAN+rVV10", "program": "dft", "energy_above_hull_meV_per_atom": 0, "band_gap_eV": 0.46, "magnetic_order": "none"}, "notes_on_the_results": {"notes": ["The gap with spin–orbit coupling is HSE06's, plus the 0.01 eV that the coupling adds to the gap in r²SCAN on this structure."]}, "run_times": {"this_property": ["HSE06 single point with band energies (8 atoms, 75 k-points, bands at 5 k-points): 14 s on 16 vCPUs (AMD EPYC).", "r²SCAN single point, 2 runs (8 atoms): 5 s (32 k-points) and 7 s (196 k-points) on 4 vCPUs (AMD EPYC).", "r²SCAN single point with band energies, 2 runs (8 atoms, 108 k-points): 5 s (bands at 8 k-points) and 9 s (bands at 61 k-points) on 4 vCPUs (AMD EPYC).", "r²SCAN+SOC single point with band energies (8 atoms, 75 k-points, with a search for the band edges over many further k-points): 7 s on 16 vCPUs (AMD EPYC).", "Together these used 7.3 vCPU-minutes.", "Of these, the runs added for a study of the band edges with spin–orbit coupling (methods run: r²SCAN, r²SCAN+SOC) used 3.6 vCPU-minutes.", "A calculation may also rest on runs that weren't added for it."]}}